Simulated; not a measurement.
{"film": "amorphous In–Zn oxide (In:Zn = 1:2)", "defect": "an oxygen vacancy", "method": "Plane-wave PAW DFT in VASP 6.6.1, with the potentials In_d, Ga_d_GW, Zn, O and H, at 450 eV, in a periodic amorphous cell of about 72 metal atoms, made self-consistent at the one k-point (¼, ¼, ¼). Each run begins with a rough one in PBEsol, which in a charged cell gives a BRMIX warning, as it starts from neutral atoms. Every run is a single point at a structure that r²SCAN relaxed in our DFT code, in a cell that a learned potential had quenched. A defect's structure is a minimum from a search about one site. It needn't be the lowest there, nor its charge the stable one. The cell has one defect for about 100 O, and a uniform background cancels any charge. Its O are matched to the perfect film's by the least movement, which also names any vacant site, and a distance from the defect is from the nearest of that site and its H. r²SCAN and LAK are meta-GGAs, and HSE06 is a screened hybrid. A shift is a core electron's binding energy, as XPS sees it, less its element's mean in the perfect cell. An initial-state shift has no hole, and is that of the depth of r²SCAN's 1s level, for the metals too. A shift with the hole comes from the cost in total energy of taking an electron from one atom's O 1s, In 3d, Ga 2p or Zn 2p shell and out of the cell, while the valence electrons relax, without spin, and the atoms and the other core electrons are held. That cost less the 1s level's depth is set against its mean over eight O, or two atoms of that metal, drawn at random from the perfect cell, and the difference is added to the initial-state shift. A defect's cell is aligned with the perfect one on the levels of the half of the atoms that lie furthest from the defect. The atoms described are any hydroxyl's O, the nearest metal to any H on metal and, where electrons are trapped, the nearby metal or pair of metals whose spheres gain most s electrons in r²SCAN. Beside an H, those must also match the metals that hold the electrons in our DFT code. If that leaves no O or no metal, the most changed one is added, which is that within 4 Å whose 1s level the defect moves most, up or down. In, Ga and Zn count as bonded to O within 2.65, 2.35 and 2.5 Å, and to H within 2.45, 2.2 and 2.25, and H to O within 1.3.", "film's_making": "The film is modelled by 7 cubic, periodic and stoichiometric cells of 156 atoms, with no surface and no hydrogen of their own. A learned potential cooled each from a melt, at 10 K/ps from 1,900 to 700 K, at no pressure. 1 more of this film's cells was dropped for beginning to crystallise. r²SCAN relaxed the cells to zero pressure, though a cube keeps a shear stress of about 1 GPa, and aged them: it put a vacancy (neutral, and +2) or a proton at each O, or a hydride beside each metal atom, relaxed, undid that and relaxed again, and kept any form that was over 0.04 eV lower with no O–O or metal–metal bond. A wider search can still find lower ones. A sputtered or ALD film isn't made so, and its structure may differ.", "known_errors": "An initial-state shift can have the wrong sign beside a defect: in our first 450 or so defects, r²SCAN's hole added 0.4 to 1.0 eV at a hydroxyl, and took 0.3 to 1.0 eV from a metal with trapped electrons, 0.2 ± 0.1 from a hydride's metal and 0.1 ± 0.2 from an O beside a vacancy. Beside a charged defect that was alone, with no free carriers, the shifts would be roughly 0.2 eV higher for each positive charge and lower for each negative one, which can be 100% of them, and that isn't added. The few drawn atoms leave the zero of the shifts with a hole unsure by about 0.04 eV, or 8% of a shift of 0.5 eV. In five defects' cells, a cutoff of 600 eV or four k-points moved r²SCAN's shifts by at most 0.01 eV, or 2% of their mean size. Between gases, such shifts were within about 5% of those of PySCF with all electrons, though each metal had only two or three gases. No larger cell was tried, and no second code has repeated a film.", "lab_check": "Against hydroxyls' measured O 1s shifts in eight crystalline hydroxides and oxyhydroxides, r²SCAN's were 14% (0.16 eV) off on average, mostly too small, which passes our bar of 25%. LAK's and HSE06's were 12% off. In amorphous InGaZnO₄, ZnGa₂O₄ and ZnAl₂O₄, seven separations of O 1s from a metal's line, less the same in that metal's own oxide, were 92% (0.23 eV) off in r²SCAN, which misses that bar, though the sources themselves scatter by 0.1 to 0.3 eV. The shifts of metal–metal bonds in GaSe and InSe had the right sign and were 33% too small, but are too few for a test. No shift at a vacancy or a hydride was checked.", "series": "XPS shifts: oxygen vacancies in amorphous In–Zn oxide (In:Zn = 1:2)", "cell": {"name": "cell 1, site 143", "atoms_with_no_defect": "In24 Zn48 O84", "side_Å": 12.46, "film's_density_g/cm³": 6.17}, "charge": "0", "metals_about_the_vacant_site_in_the_perfect_film": "In2Zn2", "atoms_within_4_Å_of_the_defect_or_described_below,_by_their_numbers_in_this_cell,_xyz_in_Å": "the vacant site: 0.00 0.00 0.00; In 5: -0.93 -1.70 0.33; Zn 29: -0.88 -0.06 -1.77; Zn 25: 0.04 1.81 1.06; In 21: 2.21 -0.59 0.64; O 141: 1.95 1.46 0.69; O 133: -1.31 -1.04 2.32; O 102: 1.46 -2.49 0.24; O 144: -0.82 -2.01 -1.93; O 154: 0.10 1.37 -2.59; O 136: -1.95 1.74 1.42; O 121: 2.71 -0.78 -1.66; O 110: -3.11 -1.24 0.42; Zn 31: 0.06 -0.16 3.44; Zn 56: -2.93 0.04 1.88; O 111: 1.76 -1.00 2.86; O 132: -0.05 3.52 0.19; Zn 70: 1.68 0.08 -3.10; O 143: 0.14 1.78 3.14; O 103: -2.75 -0.26 -2.51; Zn 51: -2.95 2.49 -0.04; In 16: 0.00 3.39 -1.85; O 107: -0.95 -3.82 0.39", "about_this_form": ["In r²SCAN this form's highest filled level lies over the conduction edge or within 0.3 eV of it, so in a larger cell the band may take its electrons."], "atoms": [{"line": "O 1s of atom 141", "is": "the most changed O within 4 Å", "neighbours_(and_how_many_O_each_metal_has)": "Zn at 1.98 Å (4 O), In at 2.06 Å (5 O), In at 2.10 Å (5 O)", "from_the_defect_Å": 2.53, "in_the_perfect_film": "In at 2.04 Å (5 O), Zn at 2.07 Å (5 O), In at 2.09 Å (6 O)", "moved_from_there_Å": 0.24, "initial-state_shift_in_r²SCAN_eV": 0.01, "of_which_the_change_from_the_perfect_film_eV": 0.63, "shift_with_the_hole_eV": {"r²SCAN": -0.17, "LAK": -0.22, "HSE06": -0.21}}, {"line": "In 3d of atom 5", "is": "a metal with a share of the trapped electrons", "neighbours": "O at 2.12, 2.13, 2.22, 2.28 and 2.52 Å; nearest metal Zn at 2.67 Å", "from_the_defect_Å": 1.97, "in_the_perfect_film": "O at 2.09, 2.11, 2.12, 2.18 and 2.24 Å; nearest metal Zn at 2.83 Å", "moved_from_there_Å": 0.16, "s_electrons_gained_in_r²SCAN": 0.07, "initial-state_shift_in_r²SCAN_eV": 0.21, "of_which_the_change_from_the_perfect_film_eV": 0.4, "shift_with_the_hole_eV": {"r²SCAN": -0.59, "LAK": -0.65, "HSE06": -0.77}}, {"line": "Zn 2p of atom 29", "is": "a metal with a share of the trapped electrons", "neighbours": "O at 1.92, 1.96 and 2.02 Å; nearest metal In at 2.67 Å", "from_the_defect_Å": 1.98, "in_the_perfect_film": "O at 1.93, 1.96, 1.99 and 2.04 Å; nearest metal Zn at 2.82 Å", "moved_from_there_Å": 0.13, "s_electrons_gained_in_r²SCAN": 0.05, "initial-state_shift_in_r²SCAN_eV": 0.95, "of_which_the_change_from_the_perfect_film_eV": 0.67, "shift_with_the_hole_eV": {"r²SCAN": -0.02, "LAK": -0.17, "HSE06": -0.17}}], "other_atoms_within_4_Å": {"columns": "the atom (and its neighbours), its distance from the defect in Å, its initial-state shift in r²SCAN, and the change in that from the perfect film, in eV", "rows": ["Zn 25 (4 O, was 5 O) 2.10 0.08 0.79", "In 21 (5 O, was 6 O) 2.37 0.19 0.38", "O 133 (InZn3) 2.86 -0.20 0.15", "O 102 (In3Zn, was In2Zn) 2.90 0.14 0.36", "O 144 (In2Zn2) 2.90 -0.36 0.17", "O 154 (InZn3) 2.94 0.54 0.12", "O 136 (InZn3) 2.98 0.12 0.34", "O 121 (In2Zn2) 3.27 0.39 0.04", "O 110 (InZn3) 3.37 -0.34 -0.05", "Zn 31 (4 O) 3.44 -0.14 0.11", "Zn 56 (4 O) 3.48 -0.33 0.09", "O 111 (In2Zn2) 3.51 -0.16 0.14", "O 132 (InZn2) 3.52 -0.30 0.01", "Zn 70 (4 O) 3.53 0.01 -0.04", "O 143 (InZn3) 3.61 0.56 0.20", "O 103 (In2Zn2) 3.73 0.14 0.02", "Zn 51 (4 O) 3.86 -0.06 0.07", "In 16 (5 O) 3.86 0.16 0.01", "O 107 (InZn3) 3.95 0.08 -0.06"]}, "initial-state_shifts_in_r²SCAN_of_the_cell's_83_O": {"mean_change_from_the_perfect_film_of_the_13_within_4_Å_eV": 0.16, "greatest_eV": {"here": 0.6, "at_the_same_sites_in_the_perfect_film": 0.64}, "number_over_+0.8_eV": {"here": 0, "at_the_same_sites_in_the_perfect_film": 0}}, "mean_seconds_for_one_hole_on_16_vCPUs,_with_the_last_two_starting_from_r²SCAN's_orbitals": {"the start in PBEsol": 211, "r²SCAN": 346, "LAK": 337, "HSE06": 1873}, "run_times": ["r²SCAN ground state, with core levels and field gradients, in VASP, 2 runs (155 to 156 atoms): 585 to 678 s each on 16 vCPUs (AMD EPYC).", "single points with a core hole in r²SCAN, then LAK, then HSE06, in VASP, 3 runs (155 atoms): 2,369 to 3,269 s each on 16 vCPUs (AMD EPYC, Intel Xeon).", "LAK ground state, with core levels and field gradients, in VASP (155 atoms): 594 s on 16 vCPUs (Intel Xeon).", "HSE06 ground state, with core levels and field gradients, in VASP (155 atoms): 2,561 s on 16 vCPUs (AMD EPYC)."]}